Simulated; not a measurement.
{"formula": "TlCl", "space_group": "Pm-3m", "property": "an insulator's quasiparticle gap, as photoemission measures it", "method": {"name": "G₀W₀, starting from the crystal as relaxed in r²SCAN+rVV10", "program": "dft", "settings": {"start": "r²SCAN"}, "as_run": ["G₀W₀ from r²SCAN, by the DFT code, on the structure that r²SCAN+rVV10 relaxed in the DFT code, with the screening's full dependence on frequency and without spin–orbit coupling or phonons."], "by_quantity": ["band gap, least direct gap: G₀W₀ from r²SCAN"], "in_general": "One step of many-body perturbation theory corrects a starting functional's band edges for screened exchange and correlation. Excitons, phonons and spin–orbit coupling, which usually lower absorption edges, are left out. Started from r²SCAN it averaged 0.1 eV above 24 simple solids' measured gaps, and started from HSE06 0.3, scattering by 0.2. From r²SCAN, shallow filled d levels left gaps too narrow, by 1.4 eV in CuCl and 0.5 in ZnO, probably partly because our basis is incomplete. The DFT code calculates the quasiparticle levels. Our own scripts extrapolate them in plane waves and k-points, interpolate the corrections onto the crystal's denser bands, and for heavy atoms may estimate spin–orbit coupling from its effect in r²SCAN."}, "notes": ["G₀W₀ from r²SCAN, by the DFT code, on the structure that r²SCAN+rVV10 relaxed in the DFT code, with the screening's full dependence on frequency and without spin–orbit coupling or phonons."], "values": {"band_gap_by_G₀W₀_from_r²SCAN_in_eV": 3.64, "least_direct_gap_by_G₀W₀_from_r²SCAN_in_eV": 3.64, "excess_of_the_least_direct_gap_over_the_band_gap_by_G₀W₀_from_r²SCAN_in_eV": 0}, "structure": {"cell": {"a": 3.794}, "sites": [["Tl", "1a", 0, 0, 0], ["Cl", "1b", 0.5, 0.5, 0.5]], "relaxed_in": "r²SCAN+rVV10", "starting_structure": "a measured one from the Crystallography Open Database"}, "notes_on_the_results": {"notes": ["Band gap by G₀W₀: 3.64 eV, direct, at X.", "In r²SCAN without rVV10, G₀W₀'s two edge states lie 2.42 eV apart. With bare exact exchange in place of r²SCAN's exchange and correlation they would lie 8.1 eV apart, so screening takes back 4.4 eV. The quasiparticles' weights Z are 0.78 at the top and 0.83 at the bottom.", "Convergence: 128 k-points, with the screening and the empty bands cut off at 100 eV, give an unconverged 3.28 eV. Extrapolating the mesh, from 64 and 128 points, changes that by +0.05 eV. Extrapolating the basis, by runs with harder PAW files and cutoffs of up to 600 eV on a coarser mesh, changes it by +0.32 eV. The numerical error is about ±0.07 eV, mostly from the basis.", "Spin–orbit coupling narrows r²SCAN's gap by 0.62 eV. Its effect varies with k, and applied point by point it would leave G₀W₀ with about 3.16 eV."], "on_the_method": {"caveats": ["The numerical error is about ±0.07 eV, mostly from the basis."], "uncertainty_of_the_calculation": {"band gap": "0.07 eV"}}}, "run_times": {"this_calculation": ["G₀W₀@r²SCAN quasiparticle energies with their ground state, 6 runs (2 atoms): from 6 s (4×4×4 k-mesh, 134 bands, 100 eV screening cutoff) to 8.2 min (2×2×2 k-mesh, 1,006 bands, 400 eV screening cutoff) on 4 vCPUs (Intel Xeon), summing to 19 min.", "r²SCAN+rVV10 single point with band energies (2 atoms, 256 k-points, bands at 10 k-points): 12 s on 4 vCPUs (Intel Xeon).", "r²SCAN single point, 2 runs (2 atoms): 1 s (256 k-points) and 1 s (686 k-points) on 4 vCPUs (Intel Xeon).", "r²SCAN single point with band energies, 2 runs (2 atoms, 256 k-points): 1 s (bands at 74 k-points) and 1 s (bands at 16 k-points) on 4 vCPUs (Intel Xeon).", "r²SCAN+SOC single point with band energies (2 atoms, 256 k-points, with a search for the band edges over many further k-points): 8 s on 4 vCPUs (Intel Xeon).", "Together these used 78 vCPU-minutes."]}}